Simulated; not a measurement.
{"formula": "Sc5Al", "space_group": "Cmmm", "property": "surface energy and work function", "of": {"face": "(0 1 0)", "termination": "Sc, with Sc at 0.09 Å and ScAl at 2.27 Å beneath it as cut"}, "method": {"name": "r²SCAN on a slab", "program": "dft", "known_error": "In our r²SCAN tests on four faces of Fe and Ni, work functions were 0.25 to 1.0 eV too low, and Fe's mean surface energy matched measurement; other magnets' are untested."}, "notes": ["The slab was started in the crystal's magnetic order, and no other was tried at the face.", "The surface stress is rough: in our test on one face of a metal, it went from 0.8 to 1.9 N/m with the mesh and the thickness.", "The moments are sizes, for each element's outermost atoms, however deep those lie. Each is within a sphere whose radius is about 0.4 of its atom's shortest bond, so a change in that bond at the face changes the value by that alone.", "The cut breaks 40.0 Sc–Sc (3.25 to 3.39 Å) bonds per nm², for the two new faces together.", "The slab is bare and stoichiometric. A learned potential (PET-OMat) chose its cut and starting positions, from which r²SCAN relaxed it. A reconstruction may have been missed, and no other thickness was tried."], "caution": "The crystal's structure or ground state is in some doubt; see the notes after the results.", "structure": {"cell": {"a": 4.49, "b": 13.814, "c": 4.45}, "sites": [["Sc", "2a", 0, 0, 0], ["Sc", "4i", 0, 0.3353, 0], ["Sc", "4j", 0, 0.1583, 0.5], ["Al", "2c", 0.5, 0, 0.5]], "relaxed_in": "r²SCAN", "starting_structure": "a calculated one from the Alexandria database", "slab": {"atoms": 24, "thickness_A": 13.8, "surface_cell": {"a": 4.49, "b": 8.9, "gamma": 90.0}}}, "values": {"surface_energy_J_per_m2": 1.29, "work_function_eV": 3.56, "tensile_surface_stress_averaged_over_directions_N_per_m": 0.8, "outer_atoms_move_out_from_slab_middle_A": {"Sc": -0.18}, "moment_within_spheres_of_topmost_atoms_μB": {"Sc": 0.01}, "their_moment_within_spheres_in_the_crystal_μB": {"Sc": 0.28}}, "ground_state": {"method": "r²SCAN", "program": "dft", "energy_above_hull_meV_per_atom": 56, "magnetic_order": "antiferromagnetic"}, "notes_on_the_results": {"notes": ["Another cut of this face gives 1.25 J/m², as the mean of its two sides.", "The remaining notes are on the crystal's structure and ground state.", "DFT often gives a metal weak moments that the real one lacks, so this one's may not be real.", "In its magnetic order, a distortion shifts atoms by up to 0.03 Å, which is averaged out in the structure that is given."]}, "run_times": {"this_property": ["The learned potential PET-OMat, first guess at the structure, which DFT may not use (12 atoms): 10 s on 4 vCPUs (AMD EPYC).", "The learned potential PET-OMat, screening and relaxations of candidate slabs, 3 runs (at most 96 atoms): from 43 s (1 face) to 3.1 min (13 faces) on 16 vCPUs, summing to 4.8 min.", "r²SCAN relaxation in a fixed cell, 6 runs (spin-polarised, cell with vacuum): from 69 s to 9.5 min (both of those: 24 atoms, 45 k-points, 5 steps) on 16 vCPUs, summing to 27 min.", "r²SCAN single point, 10 runs (spin-polarised): from 65 s (12 atoms, 832 k-points) to 13 min (72 atoms, 28 k-points, cell with vacuum) on 16 vCPUs, summing to 42 min.", "Together these used 20 vCPU-hours.", "These runs were for 6 cuts of its faces together."]}}